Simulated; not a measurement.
{"series": "C in place of Ga at the dislocations of GaAs", "what_changes": "the dislocation", "about": "These values are gathered from the members' own records, and the series may have further members that aren't given here. A pair of members is compared in the methods that have both. The methods disagree on it if two put it in opposite orders, each by more than any stated margin, and it's otherwise too close to tell if one is within that margin. Signs are counted likewise. A percentage is null where the mean size is within the margin. Agreement between methods doesn't show that they're right.", "quantities": [{"quantity": "the binding energy at the best place found, with the Fermi level at mid-gap unless a note says otherwise, in eV (positive for attraction)", "methods_and_checks": ["Plane-wave PAW DFT, on periodic arrays of dislocations 1 to 4 nm apart. r²SCAN relaxed the structures, and the other methods are single points. This kind of calculation missed its small check against measurements. In Si, r²SCAN binds neutral O 44% and neutral B 90% more strongly than measured, and neutral Au 53% more weakly, though measurements average over sites. A weaker check of sites, mostly against images of nitride alloys, passed with 9 of 10: in eight cases in GaN, AlN and diamond (four from one experiment) r²SCAN puts the solute on the observed side of the core, as its size alone would, and in GaN it picks the dislocation that gathers more Al, but not the one that gathers more Mg. Binding energies in other hosts, and the charge levels, are unchecked."], "members": [{"member": "30° Shockley partial (As core)", "note": "Its charge is −1 at the core and +1 in the perfect crystal. The guest has left its site and is bonded to Ga, as when it changes places with a neighbour, both at the core and in the perfect crystal. Its record lists doubts.", "r²SCAN": 1.01, "HSE06": 0.96, "dielectric-dependent r²SCAN hybrid": 1.04}, {"member": "30° Shockley partial (Ga core)", "note": "Its charge is +1 at the core and +1 in the perfect crystal. The guest has left its site and is bonded to Ga, as when it changes places with a neighbour, both at the core and in the perfect crystal. Its record lists doubts.", "r²SCAN": 1.68, "HSE06": 1.75, "dielectric-dependent r²SCAN hybrid": 1.75}, {"member": "90° Shockley partial (As core; double period)", "note": "Its charge is −1 at the core and +1 in the perfect crystal. The guest has left its site and is bonded to Ga, as when it changes places with a neighbour, both at the core and in the perfect crystal. Its record lists doubts.", "r²SCAN": 1.58, "HSE06": 1.57, "dielectric-dependent r²SCAN hybrid": 1.64}, {"member": "90° Shockley partial (Ga core; double period)", "note": "Its charge is +1 at the core and +1 in the perfect crystal. The guest has left its site and is bonded to Ga, as when it changes places with a neighbour, both at the core and in the perfect crystal. Its record lists doubts.", "r²SCAN": 1.88, "HSE06": 1.94, "dielectric-dependent r²SCAN hybrid": 1.96}, {"member": "Frank partial of vacancy type (As core)", "note": "Its charge is +1 at the core and 0 in the perfect crystal. Its Fermi level is 58% of the way up the gap. The guest has left its site and is bonded to Ga, as when it changes places with a neighbour, both at the core and in the perfect crystal. Its record lists doubts.", "r²SCAN": 1.27, "HSE06": 1.37, "dielectric-dependent r²SCAN hybrid": 1.29}, {"member": "Frank partial of vacancy type (Ga core)", "note": "Its charge is −1 at the core and +1 in the perfect crystal. The guest has left its site and is bonded to Ga, as when it changes places with a neighbour, both at the core and in the perfect crystal. Its record lists doubts.", "r²SCAN": 1.77, "HSE06": 1.71, "dielectric-dependent r²SCAN hybrid": 1.86}, {"member": "Lomer edge dislocation (As core)", "note": "Its charge is +1 at the core and +1 in the perfect crystal. Its Fermi level is 47% of the way up the gap. The guest has left its site and is bonded to Ga, as when it changes places with a neighbour, both at the core and in the perfect crystal. In r²SCAN the clean cell would itself take up charge at that Fermi level, so the neutral line isn't the true reference there. Its record lists other doubts.", "r²SCAN": 1.52, "HSE06": 1.6, "dielectric-dependent r²SCAN hybrid": 1.58}, {"member": "Lomer edge dislocation (Ga core)", "note": "Its charge is +1 at the core and +1 in the perfect crystal. Its Fermi level is 47% of the way up the gap. The guest has left its site and is bonded to Ga, as when it changes places with a neighbour, both at the core and in the perfect crystal. In r²SCAN the clean cell would itself take up charge at that Fermi level, so the neutral line isn't the true reference there. Its record lists other doubts.", "r²SCAN": 2.27, "HSE06": 2.37, "dielectric-dependent r²SCAN hybrid": 2.37}, {"member": "perfect screw dislocation (glide set)", "note": "Its charge is +1 at the core and +1 in the perfect crystal. The guest has left its site and is bonded to Ga, as when it changes places with a neighbour, both at the core and in the perfect crystal.", "r²SCAN": 1.16, "HSE06": 1.2, "dielectric-dependent r²SCAN hybrid": 1.23}, {"member": "perfect 60° dislocation (As core)", "note": "Its charge is +1 at the core and +1 in the perfect crystal. The guest has left its site and is bonded to Ga, as when it changes places with a neighbour, both at the core and in the perfect crystal. Its record lists doubts.", "r²SCAN": 1.56, "HSE06": 1.64, "dielectric-dependent r²SCAN hybrid": 1.63}, {"member": "perfect 60° dislocation (Ga core)", "note": "Its charge is −1 at the core and +1 in the perfect crystal. The guest has left its site and is bonded to Ga, as when it changes places with a neighbour, both at the core and in the perfect crystal. Its record lists doubts.", "r²SCAN": 2.84, "HSE06": 2.85, "dielectric-dependent r²SCAN hybrid": 2.95}], "agreement": {"margin": 0.03, "all methods": {"on_each_member's_sign": {"agree": 11, "disagree": 0}, "on_each_pair's_order": {"agree": 52, "disagree": 1, "too_close_to_tell": 2}}, "HSE06 against r²SCAN": {"on_each_member's_sign": {"agree": 11, "disagree": 0}, "on_each_pair's_order": {"agree": 52, "disagree": 1, "too_close_to_tell": 2}, "mean_difference": 0.0382, "mean_absolute_difference_as_percent_of_the_mean_size": 3.6, "mean_absolute_difference_in_changes_between_members_as_percent_of_their_mean_size": 11.5}, "dielectric-dependent r²SCAN hybrid against r²SCAN": {"on_each_member's_sign": {"agree": 11, "disagree": 0}, "on_each_pair's_order": {"agree": 54, "disagree": 0, "too_close_to_tell": 1}, "mean_difference": 0.0691, "mean_absolute_difference_as_percent_of_the_mean_size": 4.1, "mean_absolute_difference_in_changes_between_members_as_percent_of_their_mean_size": 5.4}}}]}